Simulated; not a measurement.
{"material": "amorphous Mo₇₀Co₃₀", "nominal_atomic_percent": {"Co": 30.0, "Mo": 70.0}, "how_its_cells_were_made": "The learned potential PET-OMat-S 1.0 cooled 6 melts of about 100 atoms (starting temperature 1900 to 2100 K) at 15 to 17 K/ps, with its pressure corrected to DFT's, to 45% of their starting temperature, and then to 300 K in a few ps. VASP, in r²SCAN at one k-point, with collinear spin from a ferromagnetic start, then relaxed each glass's atoms and volume at 0 K. So fast a quench leaves more disorder than a real glass has, and the composition may really crystallise or unmix.", "cell": "Number 3 of 6. One cell's values scatter about the glass's.", "atoms_in_the_cell": {"Co": 30, "Mo": 70}, "structure": {"method": "A learned potential's quench, relaxed in r²SCAN by VASP.", "cubic_cell_side_angstrom": 11.284, "positions_angstrom": {"Co": [[0.16, 3.75, 8.37], [10.69, 4.16, 4.13], [8.7, 8.51, 1.71], [3.44, 5.54, 10.38], [5.67, 9.25, 5.67], [7.74, 6.01, 0.65], [7.25, 0.89, 2.76], [0.93, 5.72, 5.27], [9.89, 9.47, 11.24], [7.45, 1.04, 9.58], [8.82, 0.69, 7.54], [11.13, 1.36, 7.9], [2.48, 5.03, 1.36], [9.19, 4.97, 2.43], [10.99, 8.56, 2.27], [9.35, 4.29, 0.16], [7.76, 10.58, 0.39], [11.04, 2.77, 10.47], [5.83, 4.78, 6.23], [10.3, 10.15, 6.83], [1.83, 4.08, 3.72], [4.52, 6.32, 7.99], [2.55, 7.05, 6.39], [5.61, 5.67, 3.93], [7.37, 1.15, 5.37], [5.48, 10.68, 1.82], [1.99, 8.58, 2.8], [11.12, 10.26, 9.13], [4.11, 4.15, 2.97], [0.54, 10.45, 3.58]], "Mo": [[2.36, 4.83, 8.06], [4.98, 2.15, 6.43], [0.27, 6.35, 7.59], [4.62, 3.58, 0.35], [4.8, 6.21, 1.45], [5.59, 10.28, 10.23], [2.99, 6.54, 3.71], [2.59, 9.72, 9.79], [7.43, 6.81, 2.93], [1.02, 0.23, 5.92], [9.41, 5.61, 9.44], [10.19, 6.75, 0.76], [6.37, 8.42, 0.95], [4.81, 1.74, 2.51], [6.03, 5.81, 10.25], [5.24, 0.02, 4.53], [0.88, 3.3, 5.95], [3.49, 4.48, 5.63], [2.95, 9.68, 5.0], [0.64, 5.36, 10.59], [4.61, 7.84, 10.2], [2.28, 3.15, 10.45], [7.17, 2.75, 7.44], [4.07, 8.96, 7.59], [9.64, 0.23, 4.73], [6.17, 11.21, 7.61], [7.04, 3.54, 10.28], [2.86, 11.04, 2.76], [9.55, 9.0, 4.35], [6.03, 3.06, 4.28], [8.85, 2.0, 0.81], [0.6, 6.14, 2.63], [8.09, 7.89, 10.22], [0.96, 9.95, 0.57], [9.16, 2.97, 8.91], [6.78, 3.98, 1.88], [11.09, 8.0, 9.75], [9.87, 6.54, 4.38], [9.71, 2.45, 5.97], [4.73, 1.51, 9.37], [7.25, 9.8, 3.41], [8.45, 10.0, 8.98], [9.71, 4.91, 6.65], [4.81, 8.47, 3.31], [8.98, 2.51, 3.3], [9.72, 10.98, 2.07], [0.53, 1.1, 1.07], [1.98, 7.35, 0.44], [7.32, 5.61, 7.93], [7.87, 9.94, 6.19], [4.84, 7.08, 5.69], [3.03, 1.84, 4.69], [6.52, 8.18, 8.08], [6.26, 1.34, 0.41], [4.78, 3.95, 8.58], [3.48, 0.66, 0.3], [7.97, 4.6, 4.75], [1.56, 0.78, 9.7], [2.44, 2.61, 1.93], [0.07, 3.74, 1.56], [7.51, 7.18, 5.58], [2.29, 7.23, 8.98], [9.47, 7.84, 7.46], [0.38, 1.76, 3.67], [1.29, 9.24, 7.43], [3.4, 0.02, 7.28], [3.68, 9.23, 1.0], [9.89, 0.55, 10.33], [2.53, 2.3, 7.67], [0.65, 8.27, 5.09]]}}, "density": {"method": "The volume that VASP's r²SCAN gave after the learned potential's quench.", "known_error": "Against 31 measured amorphous metals it was 3% high on average, and its root-mean-square error in a change was 9%.", "g_per_cm3": 9.81}}